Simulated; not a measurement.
{"material": "amorphous B₀.₆P₀.₄O₁.₉ on monolayer WSe₂", "family": "amorphous insulators on monolayer channels", "design": {"channel": "WSe2", "host": "B", "guest": "P", "share": 0.4, "nitrogen": 0}, "what": "one periodic stack of amorphous B₀.₆P₀.₄O₁.₉ and monolayer WSe₂, with two interfaces", "formula": "W12B30H8O99P20Se24", "method": "A stack is periodic, with one perfect trigonal prismatic sheet of 12 formula units between the two faces of a film of the insulator. The film was melted and quenched alone by the learned potential PET-MAD, with every mass set to 25 u, and four hydrogens on each face, which extra anions balance (two H₂O in an oxide). Restraints kept it within 21 Å, the anions apart, and each hydrogen on an anion near its face. That potential, with D3's dispersion, laid the sheet on the film and set the stack's height. Then r²SCAN+rVV10 relaxed its atoms for up to about eight steps at Γ, and r²SCAN at one other k-point lined up the sheet and the film's middle by the potentials at their atoms. The insulator's edges are medians over 6 cells of the glass alone, which PET-MAD quenched and r²SCAN relaxed. They are from PBE0 with 1/ε∞ of exact exchange, in one snapshot of PET-MAD's zero-point and 300 K vibrations. The sheet is cut from the 2H crystal, as r²SCAN+rVV10 relaxes that. Its edges are the free sheet's in HSE06, each moved as spin–orbit coupling moves r²SCAN's. The code is our DFT code, but for the crystal, the spin–orbit shifts and the glass's ε∞, which are VASP's.", "check_against_measurements": {"summary": "This method failed its check, against 20 barriers for holes by photoemission on MoS₂ and WS₂ of one or more layers. A change of insulator was 1.31 eV off (root mean square), where 0.5 was allowed and predicting no change gives 1.28. The values were 1.0 eV off, and the worst, one each of TiO₂ and ZnO, 2.5 eV. Three changes of channel on silica were 0.95 eV off, against 0.57. Six conduction edges by internal photoemission were from 0.4 eV too low to 1.4 eV too high. These figures are from before hydrogen was tethered to the anions in the melt. The channel's gap, which the barrier for electrons subtracts, is unchecked, as are the density, the permittivity and the bonds.", "properties": {}}, "caveats": ["The barriers rest on the dipoles of the film's faces, which the potential and the assumed amount of hydrogen set, and the standard errors leave that out. The potential feels no long-range field, and nothing keeps a film unpolarised. So a stack's barriers are for the film's middle, between faces whose own can differ by 2 eV. An insulator that is grown on a sheet may meet it quite differently, and its screening of the sheet's gap isn't included.", "A stack has a gap if r²SCAN gives it over 0.3 eV at its one k-point. The others are averaged in, and the mean is unsound if they are the majority.", "By our own rule, a cell is partly crystallised if its cations' strongest Bragg peak is over half a perfect crystal's. Glassy ones have 0.15 to 0.4 of it, and some lie between.", "The hybrid's gaps of these glasses can miss those of real films by about 2 eV either way. Silica's is 9.9 eV against a measured 8.9 (Afanas'ev and Stesmans, 2000).", "The quick quench leaves defects in some films, such as molecules of water, or silicon with under four anions."], "this_stack": {"electron_barrier_ev": 1.871, "hole_barrier_ev": 6.258, "r2scan_gap_at_one_k_point_ev": 2.288}, "mean_of_all_stacks": {"electron_barrier_ev": 2.695, "hole_barrier_ev": 5.42, "percent_with_a_gap": 75.0}, "partly_crystallised": false, "strongest_bragg_peak_of_the_cations": 0.159, "closest_pair_across_without_hydrogen": {"atoms": "Se–B", "angstrom": 3.02}, "hydrogens_on_no_anion": 0, "oxygens_with_two_or_more_hydrogens": 1, "quench_ps": 15.3, "structure_from_learned_potential": {"lattice_angstrom": [[11.424, 0.0, 0.0], [-5.712, 9.894, 0.0], [0.0, 0.0, 27.879]], "sites_fractional": [["W", 0.1732, 0.6654, 0.054], ["Se", 0.8391, 0.3324, 0.9941], ["Se", 0.8395, 0.3323, 0.1136], ["W", 0.3396, 0.9987, 0.0544], ["Se", 0.0069, 0.6659, 0.9943], ["Se", 0.0064, 0.6656, 0.1138], ["W", 0.1731, 0.1658, 0.0538], ["Se", 0.8403, 0.832, 0.994], ["Se", 0.8389, 0.8324, 0.1133], ["W", 0.34, 0.4984, 0.0532], ["Se", 0.007, 0.1663, 0.9942], ["Se", 0.0057, 0.1656, 0.1131], ["W", 0.5062, 0.8318, 0.0538], ["Se", 0.173, 0.4993, 0.9938], ["Se", 0.1733, 0.4976, 0.1127], ["W", 0.5067, 0.333, 0.0537], ["Se", 0.1738, 0.9984, 0.9947], ["Se", 0.1728, 0.9995, 0.1137], ["W", 0.6729, 0.6649, 0.0536], ["Se", 0.3395, 0.3314, 0.9935], ["Se", 0.34, 0.3326, 0.1131], ["W", 0.8398, 0.999, 0.0534], ["Se", 0.5066, 0.6659, 0.9937], ["Se", 0.5061, 0.6649, 0.1132], ["W", 0.6731, 0.1661, 0.0541], ["Se", 0.3395, 0.8322, 0.9946], ["Se", 0.3403, 0.8323, 0.1139], ["W", 0.8396, 0.4992, 0.0539], ["Se", 0.506, 0.1651, 0.995], ["Se", 0.5066, 0.1667, 0.1136], ["W", 0.0063, 0.8322, 0.0541], ["Se", 0.6734, 0.4986, 0.9938], ["Se", 0.6729, 0.499, 0.1137], ["W", 0.0059, 0.3323, 0.0535], ["Se", 0.6724, 0.9992, 0.9941], ["Se", 0.6737, 0.9988, 0.113], ["O", 0.588, 0.246, 0.399], ["O", 0.9978, 0.1141, 0.7362], ["O", 0.6136, 0.7928, 0.5167], ["B", 0.1772, 0.45, 0.2281], ["O", 0.4687, 0.8418, 0.2552], ["O", 0.7976, 0.1461, 0.7359], ["O", 0.646, 0.7826, 0.6502], ["O", 0.742, 0.0215, 0.4816], ["O", 0.5855, 0.3684, 0.3329], ["O", 0.0689, 0.4549, 0.7994], ["B", 0.5128, 0.0439, 0.788], ["B", 0.5385, 0.1749, 0.4396], ["O", 0.1908, 0.4421, 0.5335], ["O", 0.9948, 0.2277, 0.5675], ["B", 0.8428, 0.6352, 0.6845], ["O", 0.4884, 0.5923, 0.4019], ["O", 0.9878, 0.2811, 0.6757], ["O", 0.1059, 0.8981, 0.285], ["B", 0.0541, 0.5714, 0.5731], ["O", 0.1781, 0.5672, 0.2238], ["O", 0.6067, 0.9841, 0.6456], ["B", 0.8609, 0.6229, 0.5947], ["O", 0.4028, 0.9441, 0.7611], ["O", 0.8003, 0.1244, 0.3977], ["O", 0.8726, 0.9205, 0.5231], ["O", 0.7825, 0.6196, 0.5562], ["B", 0.231, 0.5792, 0.3353], ["O", 0.2637, 0.0596, 0.7391], ["B", 0.5513, 0.4436, 0.3044], ["O", 0.1402, 0.6298, 0.5342], ["B", 0.0245, 0.2355, 0.8649], ["O", 0.4529, 0.5242, 0.7483], ["O", 0.2875, 0.6535, 0.7879], ["P", 0.1074, 0.7148, 0.7225], ["O", 0.3935, 0.3251, 0.6143], ["O", 0.1418, 0.8072, 0.7692], ["B", 0.5345, 0.6125, 0.7822], ["P", 0.6786, 0.9086, 0.6738], ["O", 0.3423, 0.8041, 0.4106], ["O", 0.5483, 0.0726, 0.5705], ["P", 0.2611, 0.2928, 0.6433], ["O", 0.8746, 0.6202, 0.3904], ["O", 0.1756, 0.542, 0.454], ["O", 0.6584, 0.6235, 0.7906], ["O", 0.0259, 0.0024, 0.8092], ["O", 0.6243, 0.035, 0.7935], ["O", 0.1853, 0.2512, 0.2991], ["B", 0.3573, 0.7862, 0.2845], ["P", 0.9105, 0.1568, 0.702], ["B", 0.1963, 0.3358, 0.337], ["O", 0.1365, 0.2508, 0.8384], ["O", 0.5413, 0.3499, 0.552], ["O", 0.5774, 0.0593, 0.2077], ["B", 0.4629, 0.4787, 0.4269], ["P", 0.4826, 0.7089, 0.5483], ["O", 0.1787, 0.0665, 0.8805], ["O", 0.494, 0.139, 0.8094], ["O", 0.4772, 0.822, 0.5801], ["O", 0.1838, 0.1701, 0.215], ["O", 0.4919, 0.0352, 0.4374], ["O", 0.9537, 0.9337, 0.2396], ["P", 0.0877, 0.0963, 0.8536], ["O", 0.1066, 0.7311, 0.4328], ["P", 0.1931, 0.1672, 0.4059], ["O", 0.5031, 0.3912, 0.4108], ["P", 0.198, 0.7467, 0.3903], ["B", 0.943, 0.9448, 0.4188], ["O", 0.0681, 0.3174, 0.2338], ["O", 0.8087, 0.9068, 0.421], ["O", 0.8952, 0.8557, 0.741], ["O", 0.1222, 0.5773, 0.8821], ["B", 0.7461, 0.775, 0.3086], ["O", 0.1891, 0.4482, 0.3276], ["O", 0.6753, 0.6112, 0.4752], ["O", 0.8423, 0.5841, 0.7909], ["O", 0.6362, 0.9081, 0.7261], ["O", 0.8017, 0.9832, 0.7903], ["O", 0.8844, 0.8304, 0.3155], ["O", 0.3838, 0.7546, 0.8623], ["P", 0.752, 0.9315, 0.524], ["O", 0.2072, 0.3009, 0.3824], ["B", 0.5596, 0.3402, 0.3804], ["O", 0.0483, 0.4633, 0.5965], ["O", 0.9151, 0.6532, 0.4826], ["P", 0.0991, 0.3627, 0.5804], ["P", 0.953, 0.7066, 0.4298], ["O", 0.6662, 0.729, 0.3485], ["P", 0.2717, 0.9376, 0.7424], ["O", 0.5883, 0.8938, 0.4133], ["P", 0.745, 0.0006, 0.4252], ["O", 0.8855, 0.4571, 0.8485], ["B", 0.5922, 0.3256, 0.5121], ["B", 0.5494, 0.6127, 0.3578], ["B", 0.7477, 0.6038, 0.7657], ["O", 0.3857, 0.4412, 0.4678], ["O", 0.5769, 0.2548, 0.8831], ["O", 0.1576, 0.1515, 0.645], ["O", 0.0337, 0.0731, 0.4051], ["O", 0.5037, 0.687, 0.8123], ["B", 0.5234, 0.9561, 0.2315], ["O", 0.6735, 0.3634, 0.8093], ["B", 0.3291, 0.4538, 0.7272], ["O", 0.3136, 0.2871, 0.5341], ["O", 0.9801, 0.6256, 0.588], ["B", 0.3123, 0.3152, 0.4871], ["O", 0.3692, 0.6801, 0.5093], ["O", 0.3724, 0.9956, 0.9014], ["P", 0.1829, 0.2757, 0.2438], ["O", 0.2227, 0.2043, 0.4597], ["O", 0.2627, 0.8254, 0.2783], ["B", 0.9809, 0.8874, 0.2807], ["O", 0.9821, 0.3225, 0.8744], ["O", 0.9868, 0.8564, 0.4299], ["O", 0.1133, 0.5884, 0.7283], ["O", 0.2702, 0.1129, 0.3828], ["B", 0.184, 0.8565, 0.3055], ["O", 0.4853, 0.9706, 0.346], ["O", 0.339, 0.679, 0.3121], ["O", 0.69, 0.7656, 0.2648], ["O", 0.2333, 0.8369, 0.6954], ["O", 0.3254, 0.3704, 0.6901], ["P", 0.921, 0.9775, 0.7665], ["P", 0.214, 0.5682, 0.5042], ["B", 0.7999, 0.4687, 0.8161], ["B", 0.5844, 0.2521, 0.8349], ["O", 0.7233, 0.9938, 0.5696], ["B", 0.3905, 0.6962, 0.8199], ["O", 0.7443, 0.5913, 0.7168], ["P", 0.7621, 0.5771, 0.5029], ["B", 0.7112, 0.0178, 0.7622], ["O", 0.2128, 0.3896, 0.617], ["O", 0.491, 0.512, 0.3239], ["O", 0.2159, 0.4533, 0.7396], ["O", 0.8103, 0.6254, 0.6376], ["P", 0.0273, 0.4688, 0.8503], ["O", 0.1835, 0.8428, 0.3558], ["B", 0.4153, 0.3221, 0.5664], ["O", 0.9812, 0.6883, 0.6957], ["O", 0.8333, 0.0229, 0.6691], ["O", 0.9665, 0.1018, 0.8819], ["O", 0.5229, 0.2164, 0.4835], ["O", 0.4683, 0.5906, 0.5723], ["O", 0.1522, 0.6107, 0.3652], ["P", 0.4849, 0.9401, 0.3967], ["O", 0.2906, 0.4333, 0.2328], ["P", 0.5846, 0.9782, 0.5903], ["B", 0.184, 0.5386, 0.7658], ["O", 0.725, 0.4245, 0.4998], ["O", 0.5747, 0.4488, 0.2566], ["H", 0.0341, 0.9919, 0.221], ["H", 0.5542, 0.5129, 0.242], ["H", 0.7585, 0.8149, 0.2407], ["H", 0.0915, 0.5575, 0.2161], ["H", 0.5066, 0.1654, 0.8944], ["H", 0.2877, 0.7099, 0.8708], ["H", 0.382, 0.9278, 0.8837], ["H", 0.2979, 0.0021, 0.8874]]}, "structure_after_r2scan": {"lattice_angstrom": [[11.424, 0.0, 0.0], [-5.712, 9.894, 0.0], [0.0, 0.0, 27.879]], "sites_fractional": [["W", 0.1739, 0.6206, 0.0543], ["Se", 0.839, 0.286, 0.9943], ["Se", 0.8391, 0.2855, 0.1147], ["W", 0.3399, 0.9531, 0.0543], ["Se", 0.0063, 0.6196, 0.9947], ["Se", 0.0064, 0.619, 0.1143], ["W", 0.1736, 0.1198, 0.0545], ["Se", 0.8402, 0.7861, 0.9944], ["Se", 0.8393, 0.7859, 0.1144], ["W", 0.3406, 0.4524, 0.0539], ["Se", 0.0062, 0.1192, 0.9951], ["Se", 0.0054, 0.1188, 0.1139], ["W", 0.5064, 0.7862, 0.054], ["Se", 0.1729, 0.4532, 0.9944], ["Se", 0.1736, 0.4525, 0.1134], ["W", 0.5066, 0.2864, 0.0542], ["Se", 0.1728, 0.9525, 0.9945], ["Se", 0.1734, 0.9532, 0.1144], ["W", 0.6734, 0.6194, 0.0542], ["Se", 0.3397, 0.2855, 0.9938], ["Se", 0.3408, 0.2865, 0.1141], ["W", 0.8388, 0.9519, 0.0543], ["Se", 0.5068, 0.6196, 0.9941], ["Se", 0.5066, 0.6194, 0.1139], ["W", 0.6729, 0.1196, 0.0546], ["Se", 0.3396, 0.7866, 0.9941], ["Se", 0.3411, 0.7875, 0.1142], ["W", 0.8395, 0.4522, 0.0545], ["Se", 0.5066, 0.1196, 0.9947], ["Se", 0.506, 0.12, 0.1144], ["W", 0.0064, 0.7864, 0.0546], ["Se", 0.6736, 0.4527, 0.9942], ["Se", 0.6727, 0.4527, 0.1143], ["W", 0.0053, 0.2859, 0.0543], ["Se", 0.673, 0.9533, 0.9942], ["Se", 0.6726, 0.9522, 0.1143], ["O", 0.5887, 0.2599, 0.3998], ["O", 0.0032, 0.1267, 0.7377], ["O", 0.5857, 0.8039, 0.518], ["B", 0.1859, 0.4774, 0.2212], ["O", 0.4893, 0.8775, 0.2591], ["O", 0.7958, 0.1463, 0.7383], ["O", 0.6524, 0.7903, 0.6496], ["O", 0.7298, 0.03, 0.4846], ["O", 0.5792, 0.3784, 0.334], ["O", 0.0813, 0.4523, 0.7964], ["B", 0.5178, 0.0452, 0.7868], ["B", 0.5467, 0.192, 0.4411], ["O", 0.1742, 0.4406, 0.5311], ["O", 0.9927, 0.222, 0.5676], ["B", 0.8461, 0.6527, 0.6876], ["O", 0.4961, 0.6096, 0.4005], ["O", 0.9831, 0.288, 0.6776], ["O", 0.1153, 0.9255, 0.2828], ["B", 0.027, 0.5553, 0.5738], ["O", 0.1956, 0.5986, 0.2188], ["O", 0.6053, 0.9862, 0.6517], ["B", 0.8526, 0.6336, 0.5981], ["O", 0.4122, 0.9478, 0.7572], ["O", 0.7886, 0.1414, 0.4028], ["O", 0.8455, 0.916, 0.5268], ["O", 0.7839, 0.6435, 0.5585], ["B", 0.2341, 0.6069, 0.3321], ["O", 0.2784, 0.0677, 0.7327], ["B", 0.535, 0.4427, 0.3035], ["O", 0.0987, 0.6109, 0.5317], ["B", 0.0539, 0.2553, 0.8654], ["O", 0.4606, 0.5317, 0.7497], ["O", 0.2911, 0.6625, 0.7855], ["P", 0.1097, 0.7222, 0.7233], ["O", 0.3909, 0.3305, 0.6107], ["O", 0.152, 0.8209, 0.7684], ["B", 0.5387, 0.6202, 0.7847], ["P", 0.6846, 0.9117, 0.6765], ["O", 0.3374, 0.8226, 0.4114], ["O", 0.5165, 0.0616, 0.5807], ["P", 0.2664, 0.3064, 0.6428], ["O", 0.8634, 0.6375, 0.3927], ["O", 0.1758, 0.5579, 0.4531], ["O", 0.664, 0.6353, 0.7939], ["O", 0.0423, 0.0187, 0.8092], ["O", 0.624, 0.0285, 0.796], ["O", 0.177, 0.2743, 0.2958], ["B", 0.3726, 0.8208, 0.2849], ["P", 0.9109, 0.1634, 0.7045], ["B", 0.1919, 0.3611, 0.3325], ["O", 0.1633, 0.2689, 0.8374], ["O", 0.5443, 0.3753, 0.5489], ["O", 0.6387, 0.1094, 0.2234], ["B", 0.4674, 0.4976, 0.4266], ["P", 0.4628, 0.7115, 0.5522], ["O", 0.2072, 0.0817, 0.877], ["O", 0.4992, 0.1441, 0.804], ["O", 0.4655, 0.8164, 0.5899], ["O", 0.1781, 0.1882, 0.2129], ["O", 0.4923, 0.0508, 0.4393], ["O", 0.9596, 0.9701, 0.2433], ["P", 0.115, 0.1151, 0.853], ["O", 0.1008, 0.7492, 0.4309], ["P", 0.1867, 0.1937, 0.4023], ["O", 0.5089, 0.4081, 0.4137], ["P", 0.1953, 0.7683, 0.3887], ["B", 0.9418, 0.9684, 0.4166], ["O", 0.0726, 0.3467, 0.2281], ["O", 0.8074, 0.9274, 0.4229], ["O", 0.9078, 0.8699, 0.7418], ["O", 0.0915, 0.5935, 0.8713], ["B", 0.7548, 0.7828, 0.3065], ["O", 0.1924, 0.4771, 0.3232], ["O", 0.6696, 0.6331, 0.4787], ["O", 0.8396, 0.5804, 0.7934], ["O", 0.6462, 0.9037, 0.7294], ["O", 0.8122, 0.9908, 0.7933], ["O", 0.8931, 0.8451, 0.3147], ["O", 0.3595, 0.7204, 0.8665], ["P", 0.7297, 0.9348, 0.5269], ["O", 0.2006, 0.3263, 0.3789], ["B", 0.5596, 0.3545, 0.3816], ["O", 0.0352, 0.4543, 0.5969], ["O", 0.9155, 0.6909, 0.4836], ["P", 0.0914, 0.3595, 0.58], ["P", 0.9493, 0.7305, 0.4294], ["O", 0.6744, 0.7393, 0.3467], ["P", 0.2825, 0.9444, 0.7391], ["O", 0.5831, 0.9051, 0.4144], ["P", 0.7374, 0.0147, 0.4282], ["O", 0.8689, 0.4134, 0.8355], ["B", 0.6038, 0.3527, 0.5113], ["B", 0.5551, 0.626, 0.3558], ["B", 0.7504, 0.6102, 0.7695], ["O", 0.3832, 0.4604, 0.4659], ["O", 0.5654, 0.2287, 0.8835], ["O", 0.1624, 0.1665, 0.6488], ["O", 0.0274, 0.0964, 0.4014], ["O", 0.5016, 0.6902, 0.8144], ["B", 0.5646, 0.9989, 0.2408], ["O", 0.6528, 0.3737, 0.816], ["B", 0.3419, 0.4708, 0.7252], ["O", 0.3142, 0.2993, 0.5301], ["O", 0.9523, 0.6032, 0.5926], ["B", 0.3079, 0.3338, 0.4844], ["O", 0.3409, 0.6899, 0.519], ["O", 0.3818, 0.9694, 0.8918], ["P", 0.1805, 0.299, 0.2395], ["O", 0.2118, 0.2277, 0.4565], ["O", 0.2789, 0.8606, 0.2782], ["B", 0.99, 0.9148, 0.2805], ["O", 0.0088, 0.3404, 0.8745], ["O", 0.9892, 0.8822, 0.426], ["O", 0.108, 0.5919, 0.7289], ["O", 0.2666, 0.1404, 0.3806], ["B", 0.1942, 0.886, 0.3038], ["O", 0.4857, 0.9899, 0.3478], ["O", 0.3461, 0.7089, 0.312], ["O", 0.6966, 0.7622, 0.2627], ["O", 0.2362, 0.8358, 0.694], ["O", 0.3445, 0.3959, 0.6856], ["P", 0.933, 0.9896, 0.7687], ["P", 0.1942, 0.5698, 0.5047], ["B", 0.7879, 0.4586, 0.8158], ["B", 0.5752, 0.2475, 0.8359], ["O", 0.704, 0.0007, 0.5719], ["B", 0.3823, 0.6894, 0.8214], ["O", 0.7485, 0.605, 0.7202], ["P", 0.7636, 0.606, 0.5049], ["B", 0.7159, 0.0173, 0.7659], ["O", 0.2112, 0.3961, 0.6147], ["O", 0.4901, 0.5253, 0.3227], ["O", 0.2271, 0.4709, 0.7334], ["O", 0.8124, 0.6526, 0.6407], ["P", 0.0227, 0.4665, 0.8441], ["O", 0.1866, 0.8682, 0.3547], ["B", 0.415, 0.3369, 0.563], ["O", 0.9835, 0.6995, 0.6971], ["O", 0.8363, 0.0304, 0.6706], ["O", 0.9984, 0.1227, 0.8832], ["O", 0.5456, 0.2361, 0.4859], ["O", 0.456, 0.5901, 0.5706], ["O", 0.1524, 0.635, 0.3626], ["P", 0.4822, 0.9556, 0.3981], ["O", 0.2952, 0.4534, 0.2293], ["P", 0.5668, 0.9755, 0.598], ["B", 0.1892, 0.5464, 0.7632], ["O", 0.735, 0.4561, 0.4996], ["O", 0.5321, 0.4195, 0.2562], ["H", 0.0382, 0.032, 0.224], ["H", 0.5067, 0.4749, 0.2377], ["H", 0.7596, 0.8091, 0.237], ["H", 0.1176, 0.5998, 0.2059], ["H", 0.5015, 0.1325, 0.8905], ["H", 0.2618, 0.6841, 0.8705], ["H", 0.38, 0.8859, 0.8821], ["H", 0.2971, 0.963, 0.8827]]}, "definitions": "The barrier for holes is the channel's valence edge less the insulator's, and that for electrons is the insulator's conduction edge less the channel's. By our own rule, the glass's valence edge passes over one filled level for every 20 anions, which in oxides usually puts it 0.2 to 0.7 eV under the highest, and with nitrogen can put it further. Its conduction edge passes over up to as many empty levels that are spread over fewer than ten atoms.", "run_times": ["r²SCAN and HSE06 on the channel in our DFT code, 2 runs (3 to 12 atoms): 24 to 45 s each on 16 vCPUs (AMD EPYC, Intel Xeon).", "melt, quench and vibrations of the glass with PET-MAD, 6 runs (116 atoms): 2,556 to 2,947 s each on 4 vCPUs (AMD EPYC).", "r²SCAN relaxation of the glass in our DFT code, 6 runs (116 atoms): 564 to 1,702 s each on 16 vCPUs (AMD EPYC).", "levels of the glass in our DFT code, once with HSE06 and twice with dielectric-dependent PBE0, 6 runs (116 atoms): 204 to 500 s each on 16 vCPUs (AMD EPYC).", "melt and quench of the film with PET-MAD, 16 runs (157 atoms): 1,180 to 2,728 s each on 4 vCPUs (AMD EPYC, Intel Xeon).", "relaxation of the sheet on the film with PET-MAD and D3, 16 runs (193 atoms): 499 to 856 s each on 4 vCPUs (AMD EPYC).", "r²SCAN+rVV10 relaxation of the stack in our DFT code, 16 runs (193 atoms): 77 to 169 s each on 16 vCPUs (AMD EPYC, Intel Xeon)."]}